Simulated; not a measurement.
{"formula": "FeCo2B", "space_group": "Pnma", "property": "lattice thermal conductivity", "of": {"temperature_K": 300}, "method": {"name": "the phonons' Boltzmann equation with three-phonon, four-phonon and isotope scattering but none by electrons or spins, and wave-like tunnelling between branches, on forces from r²SCAN", "program": "The DFT code, phono3py 4.13 and FourPhonon 1.3, with our own scripts for the force constants", "known_error": "In our test on six metals, against the lattice's part in published calculations that have the electrons' scattering, three came within 15% and three were about 2 to 4 times too high, and four carbides and nitrides that we checked for their high values were 4 to 9 times too high."}, "notes": ["The crystal is taken as perfectly ordered, and any mixing of its elements on one kind of site, as in a solid solution, would usually lower the conductivity, and greatly if their masses differ widely.", "The conductivity is a mean over directions, for the perfect lattice as it is at 0 K, whether or not that survives to this temperature.", "The force constants were fitted to the forces in 86 randomly displaced supercells, without the long-range forces of Born charges, which need a gap.", "The forces are those of the ferromagnetic state that was calculated, at 0 K. Heat that the spins carry is left out, and so is their scattering of phonons. That scattering would lower the lattice's part, above all where the spins are disordered.", "In r²SCAN the crystal has no gap, or one of under 0.1 eV. Heat that electrons carry, which is most of a good metal's, is left out, and so is their scattering of phonons. In our test, InAs, InSb and black phosphorus, whose calculated gaps are under 0.1 eV, came within 13% of their measured conductivities. Cu, TiC and θ-TaN came within 15% of the lattice's part in published calculations that have that scattering, but W was 4 times as high. Al was about 2 to 3.5 times as high as published even without it. TiN, HfN, TaC and NbC, which were checked for their high values, were 4 to 9 times as high as published lattice parts.", "The strongest bonds set the cubic forces' share, which says little of a loosely held atom.", "The carriers' medians are weighted by the heat that each mode carries, and that of the free path needn't be the product of the other two. These medians follow whichever modes still carry the heat, so more scattering can raise them.", "Branches are counted from the lowest at each wavevector.", "The phonons' mesh has 441 wavevectors, and a listed mode's share of the heat is that of all its equivalent wavevectors together. The modes nearest Γ also stand for the longer waves that the mesh misses, so their shares, and those of the lowest frequencies, depend on the mesh.", "Tunnelling between branches is in the conductivity, and is left out of the shares of the heat and of the medians.", "The grains' walls are taken to scatter every phonon. The values by axis within one grain have the bulk crystal's tunnelling.", "The heat capacity and the diffusivity too are the vibrations' alone.", "The supercells' electrons are smeared by 0.2 eV, which weakens any anomaly that comes from the Fermi surface.", "Wavevectors q are in the reciprocal axes of the conventional cell.", "The remaining notes are on the crystal's structure and ground state.", "r²SCAN puts the magnetic metals Cr, Fe and Co too low in energy beside many of their compounds, so one that has been made can seem unstable, most of all where that element is among its competing phases.", "r²SCAN can give a metal moments that are too large, or that the real one lacks, and can choose the wrong order."], "structure": {"cell": {"a": 5.256, "b": 6.523, "c": 4.44}, "sites": [["Fe", "4c", 0.0196, 0.25, 0.1226], ["Co", "8d", 0.1785, 0.0523, 0.656], ["B", "4c", 0.3886, 0.25, 0.9203]], "relaxed_in": "r²SCAN", "starting_structure": "a calculated one from the Materials Project"}, "values": {"conductivity_W_per_m_K": 9.8, "conductivity_by_axis_W_per_m_K": {"a": 9.8, "b": 11, "c": 8.2}, "isotopically_pure_conductivity_W_per_m_K": 9.9, "conductivity_in_100_nm_grains_W_per_m_K": 7.1, "conductivity_by_axis_within_one_100_nm_grain_W_per_m_K": {"a": 7.1, "b": 8.2, "c": 6.2}, "frequency_below_which_heat_is_carried_in_100_nm_grains_cm-1": {"50%": 122, "90%": 219}, "percent_of_heat_by_the_lowest_three_branches_in_100_nm_grains": 51, "lattice_thermal_diffusivity_mm2_per_s": 2.7, "isochoric_heat_capacity_MJ_per_m3_K": 3.63, "heat_carriers": {"median_free_path_nm": 26, "median_speed_km_per_s": 3.3, "median_lifetime_ps": 7.8, "percent_of_heat_capacity_that_carries_half_the_heat": 1.3}, "frequency_below_which_heat_is_carried_cm-1": {"50%": 99, "90%": 209}, "percent_of_heat_by_frequency_cm-1": {"0 to 75": 31, "75 to 100": 19, "100 to 125": 10, "125 to 150": 9, "150 to 175": 9, "175 to 200": 8, "200 to 225": 6, "225 to 250": 3, "over 250": 3}, "percent_of_heat_by_branch": {"1": 16, "2": 19, "3": 25, "4": 6, "5": 2, "6": 2, "7 to 48": 30}, "modes_that_carry_the_most_heat": [{"branch": 3, "at": "q = (1/7, 1/7, 0)", "equivalent_wavevectors": 4, "frequency_cm-1": 85, "speed_km_per_s": 7.0, "lifetime_ps": 16, "percent_of_heat": 3.2}, {"branch": 3, "at": "q = (1/7, 1/7, 1/9)", "equivalent_wavevectors": 8, "frequency_cm-1": 98, "speed_km_per_s": 6.3, "lifetime_ps": 11, "percent_of_heat": 3.1}, {"branch": 3, "at": "q = (0, 1/7, 0)", "equivalent_wavevectors": 2, "frequency_cm-1": 51, "speed_km_per_s": 6.8, "lifetime_ps": 28, "percent_of_heat": 2.6}, {"branch": 3, "at": "q = (1/7, 0, 0)", "equivalent_wavevectors": 2, "frequency_cm-1": 57, "speed_km_per_s": 6.2, "lifetime_ps": 25, "percent_of_heat": 2.5}, {"branch": 3, "at": "q = (0, 1/7, 1/9)", "equivalent_wavevectors": 4, "frequency_cm-1": 73, "speed_km_per_s": 6.3, "lifetime_ps": 15, "percent_of_heat": 2.4}, {"branch": 3, "at": "q = (0, 0, 1/9)", "equivalent_wavevectors": 2, "frequency_cm-1": 56, "speed_km_per_s": 6.5, "lifetime_ps": 22, "percent_of_heat": 2.3}, {"branch": 4, "at": "q = (1/7, 2/7, 1/9)", "equivalent_wavevectors": 8, "frequency_cm-1": 129, "speed_km_per_s": 5.8, "lifetime_ps": 9.1, "percent_of_heat": 1.8}, {"branch": 3, "at": "q = (1/7, 0, 1/9)", "equivalent_wavevectors": 4, "frequency_cm-1": 82, "speed_km_per_s": 6.2, "lifetime_ps": 11, "percent_of_heat": 1.8}], "heat_capacity_weighted_anharmonic_linewidth_percent_of_frequency": 0.77, "cubic_forces_at_classical_thermal_displacements_percent_of_harmonic": 15, "four_phonon_percent_of_heat_carrying_phonons_scattering": 6, "tunnelling_percent_of_conductivity": 2}, "ground_state": {"method": "r²SCAN", "program": "dft", "energy_above_hull_meV_per_atom": 74, "magnetic_order": "ferromagnetic"}, "notes_on_the_results": {"notes": ["The conductivity would be 7% higher without four-phonon scattering, and 1% lower in the relaxation-time approximation.", "Our own correction for the longest sound waves, which phono3py's mesh samples poorly, gives 12% of the conductivity.", "Tunnelling isn't calculated again for the mean values without four-phonon scattering, with one isotope of each element and in grains, but is held at 0.24 W/(m K).", "By the fitted force constants, the lowest optical mode at Γ is 137 cm⁻¹, moving the atoms mostly along c, with 97% of its kinetic energy on Co; and the lowest mode of the waves that double the cell, at q = (0, 1/2, 0), is 82 cm⁻¹, moving the atoms mostly along c, with 66% of its kinetic energy on Co and 29% on Fe.", "A separate calculation of its harmonic spectrum, by frozen waves, found no imaginary mode at its own wavevectors."]}, "run_times": {"this_property": ["Drawing of randomly displaced supercells: 3 s on 4 vCPUs (AMD EPYC).", "r²SCAN single point, 90 runs (spin-polarised): from 59 s (48 atoms, 36 k-points) to 5.9 min (80 atoms, 3×3×3 k-mesh) on 16 vCPUs (AMD EPYC), summing to 3.6 h.", "phono3py and FourPhonon, phonon Boltzmann transport with three-phonon scattering and randomly sampled four-phonon processes, after a fit of force constants to given forces (16 atoms, 441 three-phonon q-points): 2.8 min on 16 vCPUs (AMD EPYC).", "Together these used 58 vCPU-hours."]}}